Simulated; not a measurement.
{"formula": "SrZnSi", "space_group": "P6_3/mmc", "property": "Seebeck coefficient against doping and temperature", "of": {"carriers": "holes"}, "method": {"name": "Boltzmann equation at a constant relaxation time, on HSE06's bands with spin–orbit coupling, as our own script fitted them to its levels and r²SCAN's", "program": "The DFT code and BoltzTraP2 26.3.1", "known_error": "In our tests on five undoped semimetals at 300 K, it had the wrong sign in two, and missed the measured coefficients by 8 to 79 μV/K, while it gave another, Fe₂VAl, a false gap of about 1 eV. In later tests with the DFT code on ScAs and WSi₂, whose bands overlap by over 1 eV, it had the right signs, and missed their small coefficients by up to 7 μV/K. Our only test on a doped crystal whose bands overlap by over 0.1 eV in r²SCAN was Cu₃SbSe₄, which is really a semiconductor, and there it missed measured coefficients by up to 370 μV/K. Our checks add no k-points between the lines that a note describes, so a value can occasionally be off by several times what they show, above all where many bands cross near an edge, as in a supercell."}, "notes": ["Each mass is that of one parabolic band with as many holes and the same conductivity or Seebeck coefficient. Those are of the holes alone, and count the undoped crystal's own among them.", "The values without an axis are for grains of all orientations side by side.", "While one sign of carrier conducts, the coefficient depends on how the relaxation time changes with energy, and not on its length. The second set of values has scattering in proportion to the density of states, which in doped crystals missed measurements by more, nearly always falling short, and sometimes had the wrong sign. Among undoped semimetals it had the measured sign in CoSi, NbP, NbAs, TaAs and ScAs, but on r²SCAN's bands not in Fe₂VAl.", "Doping only moves the Fermi level in the static crystal's bands, which is crude at 10²¹ per cm³. Phonon drag and polarons are left out, and whether the crystal can be so doped or so heated isn't calculated."], "caution": "Some of these results are doubtful; see the notes after them.", "values": {"net_doping_per_cm3": [1e+18, 1e+19, 1e+20, 1e+21], "seebeck_coefficient_microvolt_per_K": {"300 K": [-10, -10, -1, 14], "600 K": [-5, -4, 7, 30], "900 K": [1, 3, 13, 46]}, "seebeck_coefficient_with_scattering_by_density_of_states_microvolt_per_K": {"300 K": [73, 75, 83, -9], "600 K": [82, 82, 76, -12], "900 K": [73, 72, 66, -7]}, "seebeck_coefficient_by_axis_microvolt_per_K": {"a": {"300 K": [-7, -7, 1, 14], "600 K": [2, 3, 13, 32], "900 K": [12, 13, 22, 49]}, "c": {"300 K": [-40, -39, -25, 2], "600 K": [-64, -62, -46, 4], "900 K": [-87, -86, -72, 2]}}, "conductivity_over_relaxation_time_1e18_per_ohm_m_s": {"300 K": [31, 31, 31, 78], "600 K": [35, 35, 35, 76], "900 K": [41, 41, 41, 75]}, "conductivity_over_relaxation_time_by_axis_1e18_per_ohm_m_s": {"a": {"300 K": [42, 42, 42, 110], "600 K": [47, 47, 48, 110], "900 K": [55, 55, 56, 110]}, "c": {"300 K": [9.0, 8.9, 8.2, 12], "600 K": [11, 11, 9.9, 12], "900 K": [13, 13, 12, 12]}}, "undoped_seebeck_coefficient_microvolt_per_K": {"300 K": -10, "600 K": -5, "900 K": 1}, "undoped_seebeck_coefficient_with_scattering_by_density_of_states_microvolt_per_K": {"300 K": 73, "600 K": 82, "900 K": 73}, "undoped_seebeck_coefficient_by_axis_microvolt_per_K": {"a": {"300 K": -7, "600 K": 2, "900 K": 12}, "c": {"300 K": -40, "600 K": -64, "900 K": -88}}, "undoped_conductivity_over_relaxation_time_1e18_per_ohm_m_s": {"300 K": 31, "600 K": 35, "900 K": 41}, "undoped_conductivity_over_relaxation_time_by_axis_1e18_per_ohm_m_s": {"a": {"300 K": 42, "600 K": 47, "900 K": 55}, "c": {"300 K": 9.0, "600 K": 11, "900 K": 13}}, "undoped_carriers_of_each_sign_per_cm3": {"300 K": 2e+20, "600 K": 2.3e+20, "900 K": 2.9e+20}, "fermi_level_below_the_valence_band_top_eV": {"300 K": [0.32, 0.33, 0.35, 0.71], "600 K": [0.34, 0.35, 0.37, 0.7], "900 K": [0.37, 0.37, 0.39, 0.68]}, "conductivity_mass_in_electron_masses": {"300 K": [0.24, 0.24, 0.25, 0.36], "600 K": [0.26, 0.26, 0.26, 0.37], "900 K": [0.27, 0.27, 0.28, 0.38]}, "seebeck_mass_in_electron_masses": {"300 K": [0.42, 0.42, 0.42, 0.46], "600 K": [0.43, 0.43, 0.44, 0.51], "900 K": [0.45, 0.45, 0.46, 0.55]}, "highest_power_factor_over_relaxation_time_1e10_W_per_m_K2_s": {"300 K": 2.6, "600 K": 7.7, "900 K": 16}, "doping_at_that_power_factor_per_cm3": {"300 K": 4e+20, "600 K": 6e+20, "900 K": 1e+21}, "seebeck_coefficient_at_that_power_factor_microvolt_per_K": {"300 K": 24, "600 K": 37, "900 K": 46}, "overlap_of_these_bands_eV": 0.37}, "structure": {"cell": {"a": 4.274, "c": 9.037}, "sites": [["Sr", "2a", 0, 0, 0], ["Zn", "2c", "1/3", "2/3", 0.25], ["Si", "2d", "1/3", "2/3", 0.75]], "relaxed_in": "r²SCAN", "starting_structure": "a calculated one from the Materials Project"}, "ground_state": {"method": "r²SCAN", "program": "dft", "energy_above_hull_meV_per_atom": 0, "magnetic_order": "none"}, "notes_on_the_results": {"notes": ["The bands are r²SCAN's, corrected by a fit to HSE06's own levels at 44 k-points. Near the edges the fit misses a point that is left out of it by about 2 meV, on average.", "The bands have an overlap of 0.37 eV, against an overlap of 0.59 eV in r²SCAN with spin–orbit coupling. A narrow gap or an overlap can change much with the method, and these results with it.", "Within 0.3 eV of their top, the valence bands have maxima at Γ (one valley) and at Γ (one valley, 0.05 eV lower).", "The sums count the calculated bands' states within 1.2 eV of the band edges, with BoltzTraP2's limit on the Fermi function's argument (fd._FD_XMAX) set to 60. For the second set, our script finds the mean squared velocity at each energy in bins of 0.005 meV, on up to eight randomly shifted k-meshes.", "BoltzTraP2 interpolated the bands from 2,204 k-points that symmetry leaves distinct, and misses further points near the edges by about 2 meV. The crystal's lattice planes lie up to 9.0 Å apart, so each k-point near a band edge was put on a line of 16 across the zone, at right angles to those planes. As a check, the sums were repeated with lines of half as many, and with a Fourier series that is smoother from one line to the next, and on a coarser mesh of the interpolated bands, each time with other random shifts. That changes the given tables of Seebeck coefficients and conductivities by 5% or less, with a coefficient's size taken as at least 86 μV/K and at most 500.", "If the real crystal has a gap, even HSE06 may leave it too narrow or closed, since the structure was relaxed without one, which can move the bonds that set it.", "The undoped crystal's own electrons and holes change the coefficient by 10 μV/K or more up to 10²⁰ per cm³ at 300 K, up to 10²⁰ at 600 K and up to 10²⁰ at 900 K, and the second set's often at heavier doping and lower temperature too. Those values, of which some even have their sign reversed, hang on the overlap, and on giving electrons and holes the same relaxation time.", "The undoped values hang on the overlap, and the coefficient above all on the assumption that electrons and holes have the same relaxation time. At 300 and 600 K the two sets disagree even in its sign, so the bands alone don't settle it.", "The highest power factor is sought among the dopings of 10¹⁷ to 10²¹ per cm³ that give the coefficient the carriers' own sign, and leave the Fermi level within 0.5 eV of the overlap. At 900 K it is still rising at one of those limits. At 300, 600 and 900 K its coefficient is under 100 μV/K in size, so the carriers' own conduction of heat would leave a poor thermoelectric.", "The remaining notes are on the crystal's structure and ground state.", "Learned potentials relaxed some other structures of this formula and put them higher, and DFT didn't calculate them, so one may still be lower."]}, "run_times": {"this_property": ["r²SCAN+SOC single point with band energies, 17 runs (6 atoms, 500 k-points): from 9 s (bands at 10 k-points) to 59 s (bands at 225 k-points) on 16 vCPUs, summing to 7.4 min.", "Gaussian-process model of a hybrid's correction to the bands, 3 runs: 2 s each on 4 vCPUs (AMD EPYC), summing to 6 s.", "HSE06+SOC single point with band energies, 2 runs (6 atoms, 75 k-points, light settings): 4.8 min (bands at 15 k-points) and 6.1 min (bands at 19 k-points) on 16 vCPUs (AMD EPYC).", "BoltzTraP2, band interpolation and Boltzmann transport, 4 runs (6 atoms, 7 bands): from 73 s to 3.0 min (both of those: 2,204 irreducible k-points) on 4 vCPUs (AMD EPYC), summing to 9.1 min.", "BoltzTraP2, band interpolation and search for valleys (6 atoms, 7 bands, 637 irreducible k-points): 34 s on 4 vCPUs (AMD EPYC).", "Together these used 5.5 vCPU-hours."]}}